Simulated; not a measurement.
{"formula": "CsPbInF6", "space_group": "Imma", "property": "band gap", "method": {"name": "HSE06, without phonons or spin–orbit coupling, but for the values that name the coupling", "program": "dft", "known_error": "In our tests on ten halides of Tl or Pb, HSE06 without spin–orbit coupling missed the measured gap by 0.3 eV on average, either way."}, "notes": ["The change that spin–orbit coupling makes to the gap is from HSE06 made self-consistent with it.", "In our tests on five halides of Tl or Pb, HSE06's gap with the coupling was 0.4 to 1.0 eV narrower than the measured one.", "Coordinates of k are in the reciprocal axes of the conventional cell."], "structure": {"cell": {"a": 7.969, "b": 8.142, "c": 10.852}, "sites": [["Cs", "4e", 0, 0.25, 0.5991], ["Pb", "4a", 0, 0, 0], ["In", "4c", 0.25, 0.25, 0.25], ["F", "4e", 0, 0.25, 0.1873], ["F", "4e", 0, 0.25, 0.8842], ["F", "16j", 0.2244, 0.0724, 0.3834]], "relaxed_in": "r²SCAN", "starting_structure": "a calculated one from the Alexandria database"}, "values": {"band_gap_eV": 5.07, "gap_type": "indirect", "valence_top_at": "zone-boundary point k = (0.5, 0, 0.5)", "conduction_bottom_at": "zone-boundary point k = (0, 0, 1)", "least_direct_gap_eV": 5.11, "least_direct_gap_at": "zone-boundary point k = (0, 0, 1)", "band_gap_with_spin_orbit_eV": 4.85, "least_direct_gap_with_spin_orbit_eV": 4.89}, "ground_state": {"method": "r²SCAN", "program": "dft", "energy_above_hull_meV_per_atom": 37, "band_gap_eV": 4.14, "band_gap_with_spin_orbit_eV": 3.93, "magnetic_order": "none"}, "run_times": {"this_property": ["HSE06 single point with band energies, 2 runs (18 atoms, 16 k-points): 19 s (bands at 1 k-point) and 28 s (bands at 3 k-points) on 16 vCPUs (Intel Xeon).", "HSE06+SOC single point with band energies (18 atoms, 16 k-points, bands at 1 k-point): 53 s on 32 vCPUs (Intel Xeon).", "Together these used 41 vCPU-minutes."]}}